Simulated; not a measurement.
{"formula": "AuPClF3", "space_group": "Pnma", "property": "relaxed structure and formation energy", "method": {"name": "r²SCAN+rVV10", "program": "dft", "known_error": "On crystals of molecules or chains in our tests, it missed measured formation enthalpies by 0.07 eV per atom and volumes by 3% on average; but in 131 F-rich crystals, r²SCAN+rVV10, mostly without a U, made every volume smaller than the measured one, by 6% on average. Its competing phases and elements may have used any of our builds. Put on one zero, their energies agreed within 0.13 meV per atom in nine of ten, but about one magnetic run in fifty ended in another state."}, "notes": ["A learned potential took the relaxation's first steps, and DFT finished it. No distortion of lower symmetry was looked for, except any that an order of spins or orbitals brings, so the crystal may be unstable against one.", "The values with spin–orbit coupling rest on a further run, with no atom moved. All the others leave it out.", "The hull is built from a list of measured and predicted phases of these elements, in the same method. Most of those were relaxed by a learned potential and then loosely by DFT, which in a few left the potential's cell as it was.", "In our tests the cohesive energies of 22 transition metals missed by 0.4 eV per atom on average, and a compound carries its elements' errors in proportion.", "The cohesive energy is relative to free atoms, and not to free molecules.", "A label such as F1 counts that element's sites, in the structure's order.", "The formation energy is relative to fcc Au, black P (measured enthalpies usually start from red P or else from white P, which lies higher), Cl₂ molecules and F₂ molecules.", "Our list of phases has no other structure of this formula, so none was compared.", "In a crystal of molecules, the gap in r²SCAN+rVV10 was typically 35 to 45% narrower than by G₀W₀ in our tests.", "With spin–orbit coupling a gap in r²SCAN+rVV10 is usually too narrow, so it needn't be nearer the real one than the gap without."], "structure": {"cell": {"a": 17.828, "b": 5.348, "c": 4.513}, "sites": [["Au", "4c", 0.0314, 0.25, 0.1442], ["P", "4c", 0.1475, 0.25, -0.0056], ["Cl", "4c", 0.4172, 0.25, 0.1179], ["F", "4c", 0.1703, 0.25, 0.6653], ["F", "8d", 0.1959, 0.0299, 0.105]], "relaxed_in": "r²SCAN+rVV10", "before_relaxation": {"source": "a measured one from the Crystallography Open Database", "space_group": "Pnma", "cell": {"a": 18.366, "b": 5.411, "c": 4.65}, "sites": [["Au", "4c", 0.0342, 0.25, 0.1637], ["P", "4c", 0.1474, 0.25, 0.0271], ["Cl", "4c", 0.4201, 0.25, 0.1414], ["F", "4c", 0.168, 0.25, 0.712], ["F", "8d", 0.1937, 0.0337, 0.131]]}}, "values": {"formation_energy_eV_per_atom": -1.902, "energy_above_hull_meV_per_atom": 0, "cohesive_energy_eV_per_atom": 3.79, "band_gap_eV": 3.47, "gap_is_direct": false, "least_direct_gap_eV": 3.79, "density_g_per_cm3": 4.95, "volume_Å3_per_atom": 17.93, "magnetic_order": "none", "formation_energy_with_spin_orbit_eV_per_atom": -1.896, "band_gap_with_spin_orbit_eV": 3.35, "least_direct_gap_with_spin_orbit_eV": 3.57, "dimensions_of_bonding": 0, "is_polar": false, "nearest_neighbours_Å": {"P–F": 1.54, "Au–P": 2.18, "Au–Cl": 2.3}, "neighbours": {"Au": "1 P at 2.18 Å and 1 Cl at 2.30 Å (P–Au–Cl 170°)", "P": "3 F at 1.54 Å and 1 Au at 2.18 Å", "Cl": "1 Au at 2.30 Å", "F1": "1 P at 1.54 Å", "F2": "1 P at 1.54 Å"}, "shortest_distances_of_other_pairs_Å": {"Au–Au": 3.18}, "lowest_mixture_of_other_formulas": [{"formula": "PF5", "space_group": "P6_3/mmc", "share_of_atoms": 0.6, "formation_energy_eV_per_atom": -2.827, "structure_is_from": "the Materials Project"}, {"formula": "AuPCl4", "space_group": "P2_1/c", "share_of_atoms": 0.25, "formation_energy_eV_per_atom": -0.766, "structure_is_from": "the Materials Project"}, {"formula": "Au", "share_of_atoms": 0.108}, {"formula": "Au2P3", "space_group": "C2/m", "share_of_atoms": 0.042, "formation_energy_eV_per_atom": -0.143, "structure_is_from": "the Materials Project"}], "energy_above_that_mixture_meV_per_atom": -8}, "measured": ["Measured at an unlisted temperature: a = 18.366 Å, b = 5.411 Å and c = 4.650 Å (Schödel et al., Zeitschrift für anorganische und allgemeine Chemie, 2006; COD 1510089). The relaxed volume is 6.9% smaller. In the measured cell, the relaxed fractional coordinates put every atom within 0.23 Å of its measured place.", "Measured: volume 19.26 Å³/atom (diffraction)."], "notes_on_the_results": {"notes": ["Its volume ends 7% smaller than in the measured structure from which it began. The calculation leaves out thermal and zero-point expansion.", "The strongest bonds, judged by their lengths, form separate AuPClF₃ groups, and the shortest contact between those is F–F at 2.83 Å.", "No moments survive from a start with parallel spins.", "The band gap is indirect, from the zone-boundary point k = (0, 0, 0.5) to a point near k = (0, 0.43, 0). The least direct gap lies at a point near k = (0, 0.4, 0). Here k is in the reciprocal axes of the conventional cell."]}, "run_times": {"relaxation_and_ground_state": ["r²SCAN+rVV10 single point (24 atoms, 24 k-points, spin-polarised): 10 s on 16 vCPUs (AMD EPYC).", "r²SCAN+rVV10 single point (24 atoms, 16 k-points): 12 s on 4 vCPUs (AMD EPYC).", "r²SCAN+rVV10 relaxation, 2 runs (24 atoms): 11 s (96 k-points, 2 steps) and 16 s (24 k-points, 10 steps) on 16 vCPUs (AMD EPYC).", "r²SCAN+rVV10 single point with band energies, 2 runs (24 atoms, 24 k-points): 8 s (bands at 25 k-points) and 14 s (bands at 57 k-points) on 16 vCPUs (AMD EPYC).", "r²SCAN+rVV10 single point with band energies (24 atoms, 24 k-points, bands at 7 k-points): 14 s on 4 vCPUs (AMD EPYC).", "r²SCAN+rVV10+SOC single point with band energies, 2 runs (24 atoms, 16 k-points): 15 s (with a search for the band edges over many further k-points) and 22 s (bands at 16 k-points) on 16 vCPUs (AMD EPYC).", "Together these used 27 vCPU-minutes."]}}